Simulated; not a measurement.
{"formula": "Co4B6O13", "space_group": "I-43m", "property": "infrared spectrum", "method": {"name": "r²SCAN+U (U = 2.3 eV on Co), from the harmonic vibrations at Γ and the Born charges, with those charges from Berry phases, and with the electronic permittivity in HSE06", "program": "dft", "known_error": "In our tests of r²SCAN on 200 measured infrared and Raman lines of 41 crystals, half of the frequencies were within 1.6% and nine in ten within 7%, soft ones worst, but no intensity was compared with a measurement; none of those tests was on a magnet."}, "notes": ["In our tests HSE06's electronic permittivity was 5% below the measured one in MnO, and 7 to 25% below PBEsol+U's in four oxides.", "By symmetry, the optical modes are 3A1 + 5E, seen in Raman spectra alone; 10T2, seen in both Raman and infrared spectra; and 2A2 + 7T1, seen in neither.", "Only a few kinds of bond are examined in naming a mode's motion, so it may also stretch others.", "The magnetic order has less symmetry than the atoms, and the modes are averaged over its domains, so any splitting that it causes is left out.", "The lines are at their harmonic, transverse frequencies. Stability away from Γ wasn't calculated. Intensities are areas, averaged over directions and for a mole of the formula as it's written. A relative one has the largest as 100, and is null where symmetry forbids the line. Only the main shares of the kinetic energy are given.", "The remaining notes are on the crystal's structure and ground state.", "In our tests on oxides, the gap in r²SCAN with a U missed measured ones by 0.5 eV on average, and was about as often too wide as too narrow.", "r²SCAN+U can choose the wrong magnetic order, or give one to a crystal that really has none."], "structure": {"cell": {"a": 7.488}, "sites": [["Co", "8c", 0.1536, 0.1536, 0.1536], ["B", "12d", 0.25, 0.5, 0], ["O", "2a", 0, 0, 0], ["O", "24g", 0.1409, 0.1409, 0.4171]], "relaxed_in": "r²SCAN+U (U = 2.3 eV on Co)", "starting_structure": "a measured one from the Crystallography Open Database"}, "values": {"infrared_active_lines": 10, "strongest_line_cm-1": 909, "its_intensity_km_per_mol": 12325, "total_intensity_km_per_mol": 20196, "highest_polar_longitudinal_frequency_cm-1": 1177, "lines": [{"frequency_cm-1": 154, "symmetry": "T1", "relative_intensity": null, "raman_active": false, "kinetic_energy": "Co 77%, O 19%"}, {"frequency_cm-1": 192, "symmetry": "T2", "relative_intensity": 2, "raman_active": true, "kinetic_energy": "Co 70%, O 29%"}, {"frequency_cm-1": 202, "symmetry": "E", "relative_intensity": null, "raman_active": true, "kinetic_energy": "Co 97%"}, {"frequency_cm-1": 214, "symmetry": "T2", "relative_intensity": 3, "raman_active": true, "kinetic_energy": "O 49%, Co 44%"}, {"frequency_cm-1": 265, "symmetry": "A1", "relative_intensity": null, "raman_active": true, "kinetic_energy": "Co 86%"}, {"frequency_cm-1": 276, "symmetry": "T2", "relative_intensity": 3, "raman_active": true, "kinetic_energy": "O 75%, Co 20%"}, {"frequency_cm-1": 291, "symmetry": "T1", "relative_intensity": null, "raman_active": false, "kinetic_energy": "O 79%"}, {"frequency_cm-1": 417, "symmetry": "E", "relative_intensity": null, "raman_active": true, "kinetic_energy": "O 91%"}, {"frequency_cm-1": 419, "symmetry": "A2", "relative_intensity": null, "raman_active": false, "kinetic_energy": "O 57%, B 43%"}, {"frequency_cm-1": 428, "symmetry": "A1", "relative_intensity": null, "raman_active": true, "kinetic_energy": "O 89%"}, {"frequency_cm-1": 448, "symmetry": "T1", "relative_intensity": null, "raman_active": false, "kinetic_energy": "O 75%, B 19%"}, {"frequency_cm-1": 461, "symmetry": "T2", "relative_intensity": 4, "raman_active": true, "kinetic_energy": "O 91%"}, {"frequency_cm-1": 475, "symmetry": "T2", "relative_intensity": 6, "raman_active": true, "kinetic_energy": "O 85%"}, {"frequency_cm-1": 653, "symmetry": "T2", "relative_intensity": 0, "raman_active": true, "kinetic_energy": "O 78%, B 19%"}, {"frequency_cm-1": 664, "symmetry": "T1", "relative_intensity": null, "raman_active": false, "kinetic_energy": "O 57%, B 42%"}, {"frequency_cm-1": 716, "symmetry": "T2", "relative_intensity": 16, "raman_active": true, "kinetic_energy": "O 69%, B 30%"}, {"frequency_cm-1": 723, "symmetry": "E", "relative_intensity": null, "raman_active": true, "kinetic_energy": "O 99%"}, {"frequency_cm-1": 728, "symmetry": "A1", "relative_intensity": null, "raman_active": true, "kinetic_energy": "O 97%"}, {"frequency_cm-1": 801, "symmetry": "T1", "relative_intensity": null, "raman_active": false, "kinetic_energy": "O 67%, B 33%"}, {"frequency_cm-1": 834, "symmetry": "E", "relative_intensity": null, "raman_active": true, "kinetic_energy": "O 55%, B 45%"}, {"frequency_cm-1": 889, "symmetry": "A2", "relative_intensity": null, "raman_active": false, "kinetic_energy": "B 57%, O 43%", "motion": "stretches B–O"}, {"frequency_cm-1": 909, "symmetry": "T2", "relative_intensity": 100, "raman_active": true, "kinetic_energy": "B 51%, O 49%", "motion": "stretches B–O"}, {"frequency_cm-1": 918, "symmetry": "T1", "relative_intensity": null, "raman_active": false, "kinetic_energy": "O 50%, B 50%", "motion": "stretches B–O"}, {"frequency_cm-1": 1029, "symmetry": "T2", "relative_intensity": 5, "raman_active": true, "kinetic_energy": "B 85%", "motion": "stretches B–O"}, {"frequency_cm-1": 1063, "symmetry": "T2", "relative_intensity": 24, "raman_active": true, "kinetic_energy": "B 80%, O 20%", "motion": "stretches B–O"}, {"frequency_cm-1": 1070, "symmetry": "T1", "relative_intensity": null, "raman_active": false, "kinetic_energy": "O 53%, B 46%", "motion": "stretches B–O"}, {"frequency_cm-1": 1081, "symmetry": "E", "relative_intensity": null, "raman_active": true, "kinetic_energy": "O 53%, B 47%", "motion": "stretches B–O"}]}, "ground_state": {"method": "r²SCAN+U", "program": "dft", "energy_above_hull_meV_per_atom": 0, "magnetic_order": "antiferromagnetic"}, "notes_on_the_results": {"notes": ["The Born charges, as means over directions and each element's atoms, are 2.16 for Co, 2.55 for B and −1.84 for O. A line's dipole needn't follow from the mean Born charges, since their principal values run from −2.49 to −1.14 for O. A flat surface's strongest phonon polariton, at which the permittivity is −1, lies at 1136 cm⁻¹."]}, "run_times": {"this_property": ["r²SCAN+U finite-difference Γ-point phonons with their ground state (23 atoms, 4×4×4 k-mesh, spin-polarised): 22 min on 16 vCPUs (AMD EPYC).", "r²SCAN+U single point with Berry-phase polarisation, 2 runs (23 atoms, 4×4×4 k-mesh, spin-polarised): 83 to 88 s each on 4 vCPUs (AMD EPYC).", "r²SCAN+U single point with Berry-phase polarisation, 20 runs (23 atoms, 4×4×4 k-mesh, spin-polarised): 42 s to 1.8 min each on 16 vCPUs, summing to 23 min.", "HSE06 single point (23 atoms, 3×3×3 k-mesh, spin-polarised): 2.1 min on 16 vCPUs (AMD EPYC).", "HSE06 DFPT permittivity and Born charges with their ground state (23 atoms, 3×3×3 k-mesh, spin-polarised): 10 min on 32 vCPUs (AMD EPYC).", "Together these used 18 vCPU-hours."]}}